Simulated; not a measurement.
{"material": "amorphous Zr₀.₉La₀.₁O₁.₉₅ on 4H-SiC", "family": "amorphous insulators on GaN and silicon carbide", "design": {"channel": "4H-SiC", "host": "Zr", "guest": "La", "share": 0.1, "nitrogen": 0}, "what": "one periodic stack of amorphous Zr₀.₉La₀.₁O₁.₉₅ and 4H-SiC(0001), with two interfaces", "formula": "La4Zr31C120H24O80Si120", "method": "Quenched from the melt with the learned potential PET-MAD, and partly relaxed in r²SCAN with the channel's inner planes held. The barriers use this stack's line-up, HSE06 edges for the channel, and dielectric-dependent PBE0 edges for the vibrating glass. The channel is two mirrored halves, whose backs are capped with hydrogen and face each other across a gap.", "check_against_measurements": {"summary": "Barriers for holes were compared with 18 photoemission values from three groups, mostly of simple oxides on GaN. A change of insulator within one group's values was 0.63 eV off, against 1.03 eV for predicting no change, but among the metal oxides alone it was hardly better than predicting no change. Barriers for electrons failed the same check (1.6 eV off, no better than no change), and oxynitrides, the interface's own dipole and the other properties are unchecked.", "properties": {"barrier for holes": {"bar": "missed, with an error in a change of 0.63 eV, where 0.5 was allowed and predicting no change gives 1.03", "least_change_taken_as_resolved": "0.65 eV"}}, "failed": {"barrier for electrons": "an error in a change of 1.63 eV, against a bar of 0.50 and 1.60 for predicting no change"}}, "known_limit": "Against 12 measured cases on GaN and SiC, ten of this method's conduction edges were within about 0.8 eV, as often high as low. MgO's was about 3 eV too low, and that of an oxide of Al and Ti 1.5 eV too high. So a change in the barrier for electrons between insulators was no better than predicting none.", "caveats": ["By our own rule, a cell is partly crystallised if its cations' strongest Bragg peak is over half a perfect crystal's. Glassy ones have 0.15 to 0.4 of it, and some lie between.", "The hybrid's gaps of these glasses can miss those of real films by about 2 eV either way. Silica's is 9.9 eV against a measured 8.9 (Afanas'ev and Stesmans, 2000), and MgO's barriers on GaN are 2.3 eV for holes and 0.1 for electrons, against a measured 1.2 and 2.8 (Supardan and colleagues, 2019)."], "quench_ps": 13.8, "partly_crystallised": false, "strongest_bragg_peak_of_the_cations": 0.455, "barriers_ev": {"electrons": 0.307, "holes": 2.118}, "r2scan_gap_at_one_k_point_ev": 2.446, "largest_force_left_ev_angstrom": 0.067, "structure_from_learned_potential": {"lattice_angstrom": [[9.228, 5.328, 0.0], [-9.228, 5.328, 0.0], [0.0, 0.0, 44.819]], "sites_fractional": [["Si", 0.0061, 0.5041, 0.6129], ["Si", 0.1693, 0.8376, 0.6102], ["Si", 0.9972, 0.0002, 0.6119], ["Si", 0.1681, 0.3335, 0.6119], ["Si", 0.3357, 0.6675, 0.6099], ["Si", 0.3354, 0.1676, 0.6116], ["Si", 0.5003, 0.5018, 0.6116], ["Si", 0.6694, 0.8378, 0.6104], ["Si", 0.5002, 0.003, 0.6117], ["Si", 0.67, 0.3387, 0.6123], ["Si", 0.8361, 0.6668, 0.6126], ["Si", 0.8338, 0.1698, 0.611], ["C", 0.1693, 0.6698, 0.5974], ["C", 0.3351, 0.0027, 0.5968], ["C", 0.1664, 0.1658, 0.5981], ["C", 0.3341, 0.4998, 0.5969], ["C", 0.502, 0.8362, 0.5973], ["C", 0.5016, 0.3358, 0.5978], ["C", 0.6691, 0.6683, 0.5984], ["C", 0.8344, 0.003, 0.5968], ["C", 0.667, 0.1699, 0.598], ["C", 0.8383, 0.503, 0.5982], ["C", 0.9997, 0.8344, 0.5979], ["C", 0.0025, 0.3363, 0.5982], ["Si", 0.1667, 0.6669, 0.5552], ["Si", 0.3337, 0.0007, 0.5551], ["Si", 0.1664, 0.1663, 0.5556], ["Si", 0.3333, 0.4995, 0.5551], ["Si", 0.5004, 0.8341, 0.5551], ["Si", 0.5002, 0.3337, 0.5556], ["Si", 0.6672, 0.6666, 0.5556], ["Si", 0.8337, 0.0006, 0.555], ["Si", 0.6665, 0.1674, 0.5556], ["Si", 0.8344, 0.5006, 0.5558], ["Si", 0.9996, 0.8334, 0.5555], ["Si", 0.0005, 0.3341, 0.5557], ["C", 0.1667, 0.5, 0.5413], ["C", 0.3333, 0.8333, 0.5413], ["C", 0.1667, 1.0, 0.5413], ["C", 0.3333, 0.3333, 0.5413], ["C", 0.5, 0.6667, 0.5413], ["C", 0.5, 0.1667, 0.5413], ["C", 0.6667, 0.5, 0.5413], ["C", 0.8333, 0.8333, 0.5413], ["C", 0.6667, 1.0, 0.5413], ["C", 0.8333, 0.3333, 0.5413], ["C", 0.0, 0.6667, 0.5413], ["C", 0.0, 0.1667, 0.5413], ["Si", 0.1667, 0.5, 0.4991], ["Si", 0.3333, 0.8333, 0.4991], ["Si", 0.1667, 1.0, 0.4991], ["Si", 0.3333, 0.3333, 0.4991], ["Si", 0.5, 0.6667, 0.4991], ["Si", 0.5, 0.1667, 0.4991], ["Si", 0.6667, 0.5, 0.4991], ["Si", 0.8333, 0.8333, 0.4991], ["Si", 0.6667, 1.0, 0.4991], ["Si", 0.8333, 0.3333, 0.4991], ["Si", 0.0, 0.6667, 0.4991], ["Si", 0.0, 0.1667, 0.4991], ["C", 0.1667, 0.6667, 0.485], ["C", 0.3333, 0.0, 0.485], ["C", 0.1667, 0.1667, 0.485], ["C", 0.3333, 0.5, 0.485], ["C", 0.5, 0.8333, 0.485], ["C", 0.5, 0.3333, 0.485], ["C", 0.6667, 0.6667, 0.485], ["C", 0.8333, 0.0, 0.485], ["C", 0.6667, 0.1667, 0.485], ["C", 0.8333, 0.5, 0.485], ["C", 0.0, 0.8333, 0.485], ["C", 0.0, 0.3333, 0.485], ["Si", 0.1667, 0.6667, 0.4429], ["Si", 0.3333, 0.0, 0.4429], ["Si", 0.1667, 0.1667, 0.4429], ["Si", 0.3333, 0.5, 0.4429], ["Si", 0.5, 0.8333, 0.4429], ["Si", 0.5, 0.3333, 0.4429], ["Si", 0.6667, 0.6667, 0.4429], ["Si", 0.8333, 0.0, 0.4429], ["Si", 0.6667, 0.1667, 0.4429], ["Si", 0.8333, 0.5, 0.4429], ["Si", 0.0, 0.8333, 0.4429], ["Si", 0.0, 0.3333, 0.4429], ["C", 1.0, 0.5, 0.429], ["C", 0.1667, 0.8333, 0.429], ["C", 0.0, 0.0, 0.429], ["C", 0.1667, 0.3333, 0.429], ["C", 0.3333, 0.6667, 0.429], ["C", 0.3333, 0.1667, 0.429], ["C", 0.5, 0.5, 0.429], ["C", 0.6667, 0.8333, 0.429], ["C", 0.5, 1.0, 0.429], ["C", 0.6667, 0.3333, 0.429], ["C", 0.8333, 0.6667, 0.429], ["C", 0.8333, 0.1667, 0.429], ["Si", 1.0, 0.5, 0.3867], ["Si", 0.1667, 0.8333, 0.3867], ["Si", 0.0, 0.0, 0.3867], ["Si", 0.1667, 0.3333, 0.3867], ["Si", 0.3333, 0.6667, 0.3867], ["Si", 0.3333, 0.1667, 0.3867], ["Si", 0.5, 0.5, 0.3867], ["Si", 0.6667, 0.8333, 0.3867], ["Si", 0.5, 1.0, 0.3867], ["Si", 0.6667, 0.3333, 0.3867], ["Si", 0.8333, 0.6667, 0.3867], ["Si", 0.8333, 0.1667, 0.3867], ["C", 0.1667, 0.6667, 0.3727], ["C", 0.3333, 0.0, 0.3727], ["C", 0.1667, 0.1667, 0.3727], ["C", 0.3333, 0.5, 0.3727], ["C", 0.5, 0.8333, 0.3727], ["C", 0.5, 0.3333, 0.3727], ["C", 0.6667, 0.6667, 0.3727], ["C", 0.8333, 0.0, 0.3727], ["C", 0.6667, 0.1667, 0.3727], ["C", 0.8333, 0.5, 0.3727], ["C", 0.0, 0.8333, 0.3727], ["C", 0.0, 0.3333, 0.3727], ["H", 0.1667, 0.6667, 0.3488], ["H", 0.3333, 0.0, 0.3488], ["H", 0.1667, 0.1667, 0.3488], ["H", 0.3333, 0.5, 0.3488], ["H", 0.5, 0.8333, 0.3488], ["H", 0.5, 0.3333, 0.3488], ["H", 0.6667, 0.6667, 0.3488], ["H", 0.8333, 0.0, 0.3488], ["H", 0.6667, 0.1667, 0.3488], ["H", 0.8333, 0.5, 0.3488], ["H", 0.0, 0.8333, 0.3488], ["H", 0.0, 0.3333, 0.3488], ["Si", 0.0022, 0.5083, 0.9997], ["Si", 0.166, 0.8377, 1.0], ["Si", 0.9951, 0.0004, 0.999], ["Si", 0.1653, 0.3378, 0.9993], ["Si", 0.3322, 0.6713, 0.9989], ["Si", 0.3301, 0.1675, 0.9998], ["Si", 0.5005, 0.5016, 0.9998], ["Si", 0.6626, 0.8318, 0.0], ["Si", 0.4993, 0.0003, 0.0003], ["Si", 0.6646, 0.3331, 0.9999], ["Si", 0.8313, 0.6675, 0.9995], ["Si", 0.8344, 0.173, 0.9982], ["C", 0.1672, 0.6718, 0.014], ["C", 0.3328, 0.0027, 0.0138], ["C", 0.1634, 0.1682, 0.0131], ["C", 0.3336, 0.5035, 0.0129], ["C", 0.4982, 0.8341, 0.0141], ["C", 0.498, 0.3336, 0.0137], ["C", 0.6656, 0.6671, 0.0141], ["C", 0.8309, 0.0034, 0.0127], ["C", 0.6671, 0.1682, 0.0134], ["C", 0.8319, 0.5009, 0.0135], ["C", 0.9981, 0.8353, 0.0133], ["C", 0.9994, 0.338, 0.0131], ["Si", 0.1669, 0.6677, 0.0561], ["Si", 0.3332, 0.0004, 0.0561], ["Si", 0.166, 0.1668, 0.0558], ["Si", 0.3336, 0.5008, 0.0557], ["Si", 0.4995, 0.8332, 0.0561], ["Si", 0.4997, 0.3333, 0.0561], ["Si", 0.6664, 0.6665, 0.0561], ["Si", 0.833, 0.001, 0.0556], ["Si", 0.6672, 0.1669, 0.0559], ["Si", 0.833, 0.5001, 0.0559], ["Si", 0.9996, 0.8336, 0.0559], ["Si", 0.9997, 0.3339, 0.0558], ["C", 0.1667, 0.5, 0.0701], ["C", 0.3333, 0.8333, 0.0701], ["C", 0.1667, 1.0, 0.0701], ["C", 0.3333, 0.3333, 0.0701], ["C", 0.5, 0.6667, 0.0701], ["C", 0.5, 0.1667, 0.0701], ["C", 0.6667, 0.5, 0.0701], ["C", 0.8333, 0.8333, 0.0701], ["C", 0.6667, 1.0, 0.0701], ["C", 0.8333, 0.3333, 0.0701], ["C", 0.0, 0.6667, 0.0701], ["C", 0.0, 0.1667, 0.0701], ["Si", 0.1667, 0.5, 0.1124], ["Si", 0.3333, 0.8333, 0.1124], ["Si", 0.1667, 1.0, 0.1124], ["Si", 0.3333, 0.3333, 0.1124], ["Si", 0.5, 0.6667, 0.1124], ["Si", 0.5, 0.1667, 0.1124], ["Si", 0.6667, 0.5, 0.1124], ["Si", 0.8333, 0.8333, 0.1124], ["Si", 0.6667, 1.0, 0.1124], ["Si", 0.8333, 0.3333, 0.1124], ["Si", 0.0, 0.6667, 0.1124], ["Si", 0.0, 0.1667, 0.1124], ["C", 0.1667, 0.6667, 0.1264], ["C", 0.3333, 0.0, 0.1264], ["C", 0.1667, 0.1667, 0.1264], ["C", 0.3333, 0.5, 0.1264], ["C", 0.5, 0.8333, 0.1264], ["C", 0.5, 0.3333, 0.1264], ["C", 0.6667, 0.6667, 0.1264], ["C", 0.8333, 0.0, 0.1264], ["C", 0.6667, 0.1667, 0.1264], ["C", 0.8333, 0.5, 0.1264], ["C", 0.0, 0.8333, 0.1264], ["C", 0.0, 0.3333, 0.1264], ["Si", 0.1667, 0.6667, 0.1685], ["Si", 0.3333, 0.0, 0.1685], ["Si", 0.1667, 0.1667, 0.1685], ["Si", 0.3333, 0.5, 0.1685], ["Si", 0.5, 0.8333, 0.1685], ["Si", 0.5, 0.3333, 0.1685], ["Si", 0.6667, 0.6667, 0.1685], ["Si", 0.8333, 0.0, 0.1685], ["Si", 0.6667, 0.1667, 0.1685], ["Si", 0.8333, 0.5, 0.1685], ["Si", 0.0, 0.8333, 0.1685], ["Si", 0.0, 0.3333, 0.1685], ["C", 1.0, 0.5, 0.1825], ["C", 0.1667, 0.8333, 0.1825], ["C", 0.0, 0.0, 0.1825], ["C", 0.1667, 0.3333, 0.1825], ["C", 0.3333, 0.6667, 0.1825], ["C", 0.3333, 0.1667, 0.1825], ["C", 0.5, 0.5, 0.1825], ["C", 0.6667, 0.8333, 0.1825], ["C", 0.5, 1.0, 0.1825], ["C", 0.6667, 0.3333, 0.1825], ["C", 0.8333, 0.6667, 0.1825], ["C", 0.8333, 0.1667, 0.1825], ["Si", 1.0, 0.5, 0.2247], ["Si", 0.1667, 0.8333, 0.2247], ["Si", 0.0, 0.0, 0.2247], ["Si", 0.1667, 0.3333, 0.2247], ["Si", 0.3333, 0.6667, 0.2247], ["Si", 0.3333, 0.1667, 0.2247], ["Si", 0.5, 0.5, 0.2247], ["Si", 0.6667, 0.8333, 0.2247], ["Si", 0.5, 1.0, 0.2247], ["Si", 0.6667, 0.3333, 0.2247], ["Si", 0.8333, 0.6667, 0.2247], ["Si", 0.8333, 0.1667, 0.2247], ["C", 0.1667, 0.6667, 0.2388], ["C", 0.3333, 0.0, 0.2388], ["C", 0.1667, 0.1667, 0.2388], ["C", 0.3333, 0.5, 0.2388], ["C", 0.5, 0.8333, 0.2388], ["C", 0.5, 0.3333, 0.2388], ["C", 0.6667, 0.6667, 0.2388], ["C", 0.8333, 0.0, 0.2388], ["C", 0.6667, 0.1667, 0.2388], ["C", 0.8333, 0.5, 0.2388], ["C", 0.0, 0.8333, 0.2388], ["C", 0.0, 0.3333, 0.2388], ["H", 0.1667, 0.6667, 0.2627], ["H", 0.3333, 0.0, 0.2627], ["H", 0.1667, 0.1667, 0.2627], ["H", 0.3333, 0.5, 0.2627], ["H", 0.5, 0.8333, 0.2627], ["H", 0.5, 0.3333, 0.2627], ["H", 0.6667, 0.6667, 0.2627], ["H", 0.8333, 0.0, 0.2627], ["H", 0.6667, 0.1667, 0.2627], ["H", 0.8333, 0.5, 0.2627], ["H", 0.0, 0.8333, 0.2627], ["H", 0.0, 0.3333, 0.2627], ["O", 0.8314, 0.1615, 0.6472], ["O", 0.9902, 0.8669, 0.7532], ["O", 0.624, 0.8348, 0.872], ["O", 0.0302, 0.5167, 0.6495], ["O", 0.1218, 0.5275, 0.9109], ["O", 0.3514, 0.7975, 0.8966], ["Zr", 0.828, 0.0302, 0.6783], ["Zr", 0.5177, 0.5763, 0.8681], ["O", 0.1237, 0.4879, 0.7219], ["Zr", 0.0073, 0.8306, 0.6782], ["O", 0.4078, 0.8401, 0.8261], ["O", 0.8211, 0.6573, 0.9631], ["Zr", 0.928, 0.3699, 0.9301], ["O", 0.9705, 0.5283, 0.7612], ["O", 0.3248, 0.6819, 0.9625], ["O", 0.0358, 0.3921, 0.8244], ["O", 0.2725, 0.818, 0.757], ["Zr", 0.0217, 0.7713, 0.8633], ["O", 0.2734, 0.4985, 0.7893], ["Zr", 0.9521, 0.515, 0.807], ["O", 0.3392, 0.1697, 0.6484], ["O", 0.1002, 0.2626, 0.7621], ["O", 0.6507, 0.8862, 0.7069], ["La", 0.7273, 0.2972, 0.8642], ["O", 0.8368, 0.2552, 0.7753], ["Zr", 0.0629, 0.7269, 0.7453], ["O", 0.5384, 0.4017, 0.8547], ["O", 0.9319, 0.2881, 0.8896], ["O", 0.7325, 0.6612, 0.7704], ["O", 0.1775, 0.1703, 0.9137], ["Zr", 0.2983, 0.4607, 0.7451], ["O", 0.6558, 0.8226, 0.964], ["O", 0.4511, 0.4137, 0.7604], ["O", 0.5199, 0.2247, 0.7787], ["O", 0.134, 0.7454, 0.6991], ["O", 0.9617, 0.0601, 0.8128], ["O", 0.4855, 0.1074, 0.8494], ["O", 0.88, 0.6739, 0.7114], ["O", 0.9255, 0.9583, 0.8924], ["O", 0.3814, 0.7896, 0.6947], ["Zr", 0.829, 0.9583, 0.8542], ["Zr", 0.5381, 0.3985, 0.8051], ["O", 0.1709, 0.8476, 0.647], ["O", 0.0126, 0.5249, 0.9631], ["O", 0.1475, 0.272, 0.8548], ["Zr", 0.2173, 0.7232, 0.931], ["O", 0.0586, 0.7817, 0.9076], ["La", 0.3145, 0.1889, 0.8693], ["O", 0.1693, 0.3456, 0.9627], ["O", 0.6635, 0.6302, 0.9017], ["O", 0.9164, 0.9288, 0.7033], ["O", 0.18, 0.3317, 0.6484], ["O", 0.341, 0.4566, 0.8955], ["Zr", 0.3317, 0.3265, 0.6755], ["Zr", 0.8723, 0.824, 0.7954], ["O", 0.1806, 0.9455, 0.8469], ["O", 0.8439, 0.6668, 0.65], ["Zr", 0.7584, 0.0595, 0.7935], ["Zr", 0.4917, 0.9301, 0.867], ["O", 0.8423, 0.1879, 0.9604], ["Zr", 0.1416, 0.4501, 0.8685], ["O", 0.7398, 0.0887, 0.8398], ["O", 0.9315, 0.1772, 0.7104], ["O", 0.6703, 0.845, 0.6475], ["O", 0.342, 0.5216, 0.6954], ["O", 0.5024, 0.4908, 0.9625], ["O", 0.2373, 0.0861, 0.7589], ["La", 0.3368, 0.9981, 0.8023], ["O", 0.8577, 0.7844, 0.8419], ["Zr", 0.9179, 0.3357, 0.7352], ["O", 0.3387, 0.5875, 0.8475], ["Zr", 0.4484, 0.6931, 0.8052], ["O", 0.324, 0.1649, 0.9626], ["O", 0.1675, 0.8464, 0.9628], ["O", 0.4938, 0.3222, 0.9158], ["O", 0.4862, 0.0012, 0.648], ["O", 0.3408, 0.6616, 0.6464], ["O", 0.3161, 0.0232, 0.9122], ["Zr", 0.7138, 0.4793, 0.685], ["O", 0.0178, 0.7336, 0.7994], ["O", 0.3222, 0.2526, 0.8142], ["O", 0.6334, 0.6293, 0.6993], ["O", 0.7972, 0.3806, 0.7092], ["O", 0.4606, 0.6898, 0.7532], ["Zr", 0.5012, 0.1432, 0.9336], ["O", 0.9756, 0.9863, 0.6488], ["Zr", 0.1175, 0.974, 0.9309], ["Zr", 0.5169, 0.705, 0.678], ["O", 0.8336, 0.9643, 0.76], ["O", 0.543, 0.5832, 0.8197], ["O", 0.4612, 0.0567, 0.7183], ["O", 0.7981, 0.4324, 0.9112], ["O", 0.4998, 0.0039, 0.9638], ["Zr", 0.7577, 0.7681, 0.732], ["O", 0.2503, 0.2692, 0.7178], ["O", 0.7465, 0.4274, 0.8162], ["O", 0.9865, 0.992, 0.9621], ["O", 0.6797, 0.36, 0.6482], ["O", 0.4959, 0.5051, 0.6487], ["Zr", 0.4706, 0.8783, 0.7382], ["O", 0.6163, 0.0941, 0.9027], ["O", 0.6571, 0.3262, 0.9629], ["O", 0.1868, 0.0125, 0.6967], ["O", 0.558, 0.9755, 0.7764], ["La", 0.758, 0.9679, 0.9279], ["Zr", 0.3428, 0.9671, 0.6807], ["Zr", 0.1436, 0.2821, 0.8094], ["O", 0.6895, 0.8483, 0.8102], ["Zr", 0.3202, 0.3501, 0.9348], ["O", 0.017, 0.5859, 0.8527], ["Zr", 0.183, 0.5916, 0.6818], ["Zr", 0.4256, 0.225, 0.7402], ["O", 0.5092, 0.3369, 0.6989], ["Zr", 0.066, 0.0839, 0.7367], ["Zr", 0.6841, 0.5149, 0.9334]]}, "structure_after_r2scan": {"lattice_angstrom": [[9.228, 5.328, 0.0], [-9.228, 5.328, 0.0], [0.0, 0.0, 44.819]], "sites_fractional": [["Si", 0.0039, 0.5002, 0.6125], ["Si", 0.1695, 0.8365, 0.61], ["Si", 0.9973, 0.9981, 0.612], ["Si", 0.1677, 0.3342, 0.6127], ["Si", 0.3359, 0.6659, 0.6102], ["Si", 0.3336, 0.166, 0.6113], ["Si", 0.5007, 0.5001, 0.6115], ["Si", 0.6688, 0.8353, 0.6108], ["Si", 0.4991, 0.0001, 0.612], ["Si", 0.6694, 0.3355, 0.6122], ["Si", 0.8352, 0.6637, 0.6123], ["Si", 0.8337, 0.1666, 0.6117], ["C", 0.169, 0.6679, 0.5977], ["C", 0.3351, 0.0017, 0.5968], ["C", 0.1652, 0.1658, 0.5985], ["C", 0.334, 0.4986, 0.5972], ["C", 0.5017, 0.8343, 0.5975], ["C", 0.5013, 0.3339, 0.5979], ["C", 0.6688, 0.6668, 0.5984], ["C", 0.834, 0.0004, 0.5972], ["C", 0.6669, 0.1671, 0.5985], ["C", 0.8369, 0.5001, 0.5979], ["C", 0.9995, 0.8326, 0.5978], ["C", 0.0013, 0.3332, 0.5982], ["Si", 0.1668, 0.6666, 0.5553], ["Si", 0.3339, 0.0006, 0.5551], ["Si", 0.1659, 0.1665, 0.5558], ["Si", 0.3332, 0.4992, 0.5552], ["Si", 0.5003, 0.8337, 0.5553], ["Si", 0.5002, 0.3334, 0.5556], ["Si", 0.6671, 0.6665, 0.5556], ["Si", 0.8335, 0.0001, 0.5552], ["Si", 0.6665, 0.1667, 0.5558], ["Si", 0.8342, 0.5, 0.5556], ["Si", 0.9995, 0.8331, 0.5554], ["Si", 0.0003, 0.3333, 0.5557], ["C", 0.1667, 0.5, 0.5413], ["C", 0.3333, 0.8333, 0.5413], ["C", 0.1667, 1.0, 0.5413], ["C", 0.3333, 0.3333, 0.5413], ["C", 0.5, 0.6667, 0.5413], ["C", 0.5, 0.1667, 0.5413], ["C", 0.6667, 0.5, 0.5413], ["C", 0.8333, 0.8333, 0.5413], ["C", 0.6667, 1.0, 0.5413], ["C", 0.8333, 0.3333, 0.5413], ["C", 0.0, 0.6667, 0.5413], ["C", 0.0, 0.1667, 0.5413], ["Si", 0.1667, 0.5, 0.4991], ["Si", 0.3333, 0.8333, 0.4991], ["Si", 0.1667, 1.0, 0.4991], ["Si", 0.3333, 0.3333, 0.4991], ["Si", 0.5, 0.6667, 0.4991], ["Si", 0.5, 0.1667, 0.4991], ["Si", 0.6667, 0.5, 0.4991], ["Si", 0.8333, 0.8333, 0.4991], ["Si", 0.6667, 1.0, 0.4991], ["Si", 0.8333, 0.3333, 0.4991], ["Si", 0.0, 0.6667, 0.4991], ["Si", 0.0, 0.1667, 0.4991], ["C", 0.1667, 0.6667, 0.485], ["C", 0.3333, 0.0, 0.485], ["C", 0.1667, 0.1667, 0.485], ["C", 0.3333, 0.5, 0.485], ["C", 0.5, 0.8333, 0.485], ["C", 0.5, 0.3333, 0.485], ["C", 0.6667, 0.6667, 0.485], ["C", 0.8333, 0.0, 0.485], ["C", 0.6667, 0.1667, 0.485], ["C", 0.8333, 0.5, 0.485], ["C", 0.0, 0.8333, 0.485], ["C", 0.0, 0.3333, 0.485], ["Si", 0.1667, 0.6667, 0.4429], ["Si", 0.3333, 0.0, 0.4429], ["Si", 0.1667, 0.1667, 0.4429], ["Si", 0.3333, 0.5, 0.4429], ["Si", 0.5, 0.8333, 0.4429], ["Si", 0.5, 0.3333, 0.4429], ["Si", 0.6667, 0.6667, 0.4429], ["Si", 0.8333, 0.0, 0.4429], ["Si", 0.6667, 0.1667, 0.4429], ["Si", 0.8333, 0.5, 0.4429], ["Si", 0.0, 0.8333, 0.4429], ["Si", 0.0, 0.3333, 0.4429], ["C", 1.0, 0.5, 0.429], ["C", 0.1667, 0.8333, 0.429], ["C", 0.0, 0.0, 0.429], ["C", 0.1667, 0.3333, 0.429], ["C", 0.3333, 0.6667, 0.429], ["C", 0.3333, 0.1667, 0.429], ["C", 0.5, 0.5, 0.429], ["C", 0.6667, 0.8333, 0.429], ["C", 0.5, 1.0, 0.429], ["C", 0.6667, 0.3333, 0.429], ["C", 0.8333, 0.6667, 0.429], ["C", 0.8333, 0.1667, 0.429], ["Si", 1.0, 0.5, 0.3867], ["Si", 0.1667, 0.8333, 0.3867], ["Si", 0.0, 0.0, 0.3867], ["Si", 0.1667, 0.3333, 0.3867], ["Si", 0.3333, 0.6667, 0.3867], ["Si", 0.3333, 0.1667, 0.3867], ["Si", 0.5, 0.5, 0.3867], ["Si", 0.6667, 0.8333, 0.3867], ["Si", 0.5, 1.0, 0.3867], ["Si", 0.6667, 0.3333, 0.3867], ["Si", 0.8333, 0.6667, 0.3867], ["Si", 0.8333, 0.1667, 0.3867], ["C", 0.1667, 0.6667, 0.3727], ["C", 0.3333, 0.0, 0.3727], ["C", 0.1667, 0.1667, 0.3727], ["C", 0.3333, 0.5, 0.3727], ["C", 0.5, 0.8333, 0.3727], ["C", 0.5, 0.3333, 0.3727], ["C", 0.6667, 0.6667, 0.3727], ["C", 0.8333, 0.0, 0.3727], ["C", 0.6667, 0.1667, 0.3727], ["C", 0.8333, 0.5, 0.3727], ["C", 0.0, 0.8333, 0.3727], ["C", 0.0, 0.3333, 0.3727], ["H", 0.1667, 0.6667, 0.3488], ["H", 0.3333, 0.0, 0.3488], ["H", 0.1667, 0.1667, 0.3488], ["H", 0.3333, 0.5, 0.3488], ["H", 0.5, 0.8333, 0.3488], ["H", 0.5, 0.3333, 0.3488], ["H", 0.6667, 0.6667, 0.3488], ["H", 0.8333, 0.0, 0.3488], ["H", 0.6667, 0.1667, 0.3488], ["H", 0.8333, 0.5, 0.3488], ["H", 0.0, 0.8333, 0.3488], ["H", 0.0, 0.3333, 0.3488], ["Si", 0.0009, 0.5045, 0.0001], ["Si", 0.1635, 0.8335, 0.9994], ["Si", 0.9951, 0.9969, 0.9991], ["Si", 0.1649, 0.3343, 0.9992], ["Si", 0.3311, 0.6697, 0.9987], ["Si", 0.3318, 0.1657, 0.0003], ["Si", 0.5004, 0.4983, 0.9996], ["Si", 0.662, 0.8285, 0.0005], ["Si", 0.4999, 0.9971, 0.001], ["Si", 0.6629, 0.3291, 0.0005], ["Si", 0.8304, 0.664, 0.9997], ["Si", 0.8339, 0.1694, 0.9989], ["C", 0.1659, 0.6691, 0.014], ["C", 0.3319, 0.9989, 0.0137], ["C", 0.1635, 0.1656, 0.013], ["C", 0.3332, 0.5014, 0.0124], ["C", 0.4976, 0.831, 0.0144], ["C", 0.4981, 0.3319, 0.0144], ["C", 0.6651, 0.664, 0.0141], ["C", 0.831, 0.0004, 0.0129], ["C", 0.6669, 0.1654, 0.014], ["C", 0.8311, 0.4979, 0.0137], ["C", 0.9971, 0.8322, 0.0134], ["C", 0.9997, 0.3352, 0.0133], ["Si", 0.1667, 0.6674, 0.056], ["Si", 0.3328, 0.9995, 0.056], ["Si", 0.1659, 0.1663, 0.0557], ["Si", 0.3335, 0.5006, 0.0554], ["Si", 0.4992, 0.8325, 0.0562], ["Si", 0.4997, 0.3332, 0.0562], ["Si", 0.6662, 0.6658, 0.0561], ["Si", 0.833, 0.0004, 0.0556], ["Si", 0.6671, 0.1665, 0.0561], ["Si", 0.8329, 0.4995, 0.0559], ["Si", 0.9994, 0.833, 0.0558], ["Si", 0.9999, 0.3335, 0.0558], ["C", 0.1667, 0.5, 0.0701], ["C", 0.3333, 0.8333, 0.0701], ["C", 0.1667, 1.0, 0.0701], ["C", 0.3333, 0.3333, 0.0701], ["C", 0.5, 0.6667, 0.0701], ["C", 0.5, 0.1667, 0.0701], ["C", 0.6667, 0.5, 0.0701], ["C", 0.8333, 0.8333, 0.0701], ["C", 0.6667, 1.0, 0.0701], ["C", 0.8333, 0.3333, 0.0701], ["C", 0.0, 0.6667, 0.0701], ["C", 0.0, 0.1667, 0.0701], ["Si", 0.1667, 0.5, 0.1124], ["Si", 0.3333, 0.8333, 0.1124], ["Si", 0.1667, 1.0, 0.1124], ["Si", 0.3333, 0.3333, 0.1124], ["Si", 0.5, 0.6667, 0.1124], ["Si", 0.5, 0.1667, 0.1124], ["Si", 0.6667, 0.5, 0.1124], ["Si", 0.8333, 0.8333, 0.1124], ["Si", 0.6667, 1.0, 0.1124], ["Si", 0.8333, 0.3333, 0.1124], ["Si", 0.0, 0.6667, 0.1124], ["Si", 0.0, 0.1667, 0.1124], ["C", 0.1667, 0.6667, 0.1264], ["C", 0.3333, 0.0, 0.1264], ["C", 0.1667, 0.1667, 0.1264], ["C", 0.3333, 0.5, 0.1264], ["C", 0.5, 0.8333, 0.1264], ["C", 0.5, 0.3333, 0.1264], ["C", 0.6667, 0.6667, 0.1264], ["C", 0.8333, 0.0, 0.1264], ["C", 0.6667, 0.1667, 0.1264], ["C", 0.8333, 0.5, 0.1264], ["C", 0.0, 0.8333, 0.1264], ["C", 0.0, 0.3333, 0.1264], ["Si", 0.1667, 0.6667, 0.1685], ["Si", 0.3333, 0.0, 0.1685], ["Si", 0.1667, 0.1667, 0.1685], ["Si", 0.3333, 0.5, 0.1685], ["Si", 0.5, 0.8333, 0.1685], ["Si", 0.5, 0.3333, 0.1685], ["Si", 0.6667, 0.6667, 0.1685], ["Si", 0.8333, 0.0, 0.1685], ["Si", 0.6667, 0.1667, 0.1685], ["Si", 0.8333, 0.5, 0.1685], ["Si", 0.0, 0.8333, 0.1685], ["Si", 0.0, 0.3333, 0.1685], ["C", 1.0, 0.5, 0.1825], ["C", 0.1667, 0.8333, 0.1825], ["C", 0.0, 0.0, 0.1825], ["C", 0.1667, 0.3333, 0.1825], ["C", 0.3333, 0.6667, 0.1825], ["C", 0.3333, 0.1667, 0.1825], ["C", 0.5, 0.5, 0.1825], ["C", 0.6667, 0.8333, 0.1825], ["C", 0.5, 1.0, 0.1825], ["C", 0.6667, 0.3333, 0.1825], ["C", 0.8333, 0.6667, 0.1825], ["C", 0.8333, 0.1667, 0.1825], ["Si", 1.0, 0.5, 0.2247], ["Si", 0.1667, 0.8333, 0.2247], ["Si", 0.0, 0.0, 0.2247], ["Si", 0.1667, 0.3333, 0.2247], ["Si", 0.3333, 0.6667, 0.2247], ["Si", 0.3333, 0.1667, 0.2247], ["Si", 0.5, 0.5, 0.2247], ["Si", 0.6667, 0.8333, 0.2247], ["Si", 0.5, 1.0, 0.2247], ["Si", 0.6667, 0.3333, 0.2247], ["Si", 0.8333, 0.6667, 0.2247], ["Si", 0.8333, 0.1667, 0.2247], ["C", 0.1667, 0.6667, 0.2388], ["C", 0.3333, 0.0, 0.2388], ["C", 0.1667, 0.1667, 0.2388], ["C", 0.3333, 0.5, 0.2388], ["C", 0.5, 0.8333, 0.2388], ["C", 0.5, 0.3333, 0.2388], ["C", 0.6667, 0.6667, 0.2388], ["C", 0.8333, 0.0, 0.2388], ["C", 0.6667, 0.1667, 0.2388], ["C", 0.8333, 0.5, 0.2388], ["C", 0.0, 0.8333, 0.2388], ["C", 0.0, 0.3333, 0.2388], ["H", 0.1667, 0.6667, 0.2627], ["H", 0.3333, 0.0, 0.2627], ["H", 0.1667, 0.1667, 0.2627], ["H", 0.3333, 0.5, 0.2627], ["H", 0.5, 0.8333, 0.2627], ["H", 0.5, 0.3333, 0.2627], ["H", 0.6667, 0.6667, 0.2627], ["H", 0.8333, 0.0, 0.2627], ["H", 0.6667, 0.1667, 0.2627], ["H", 0.8333, 0.5, 0.2627], ["H", 0.0, 0.8333, 0.2627], ["H", 0.0, 0.3333, 0.2627], ["O", 0.8334, 0.1549, 0.648], ["O", 0.0019, 0.8429, 0.7559], ["O", 0.6332, 0.827, 0.8738], ["O", 0.0236, 0.5049, 0.649], ["O", 0.1325, 0.5222, 0.911], ["O", 0.3567, 0.7883, 0.8952], ["Zr", 0.83, 0.0222, 0.6788], ["Zr", 0.5227, 0.5571, 0.8688], ["O", 0.121, 0.4629, 0.7216], ["Zr", 0.009, 0.8233, 0.6767], ["O", 0.4153, 0.8237, 0.8246], ["O", 0.8204, 0.6506, 0.9632], ["Zr", 0.9448, 0.364, 0.9312], ["O", 0.9841, 0.5278, 0.7617], ["O", 0.3223, 0.6834, 0.9624], ["O", 0.0419, 0.3671, 0.8249], ["O", 0.2795, 0.8071, 0.7565], ["Zr", 0.0292, 0.7439, 0.8591], ["O", 0.2768, 0.476, 0.7901], ["Zr", 0.9531, 0.4844, 0.807], ["O", 0.3301, 0.1688, 0.6478], ["O", 0.1095, 0.24, 0.763], ["O", 0.6559, 0.8692, 0.7085], ["La", 0.7355, 0.2826, 0.8663], ["O", 0.854, 0.2523, 0.7781], ["Zr", 0.0779, 0.7141, 0.7401], ["O", 0.5424, 0.3826, 0.8551], ["O", 0.9398, 0.2713, 0.8912], ["O", 0.7346, 0.6456, 0.7706], ["O", 0.1825, 0.1552, 0.9141], ["Zr", 0.2992, 0.4391, 0.7459], ["O", 0.6533, 0.8163, 0.9646], ["O", 0.4511, 0.3933, 0.7599], ["O", 0.532, 0.2138, 0.7775], ["O", 0.1334, 0.7109, 0.695], ["O", 0.9679, 0.0408, 0.8145], ["O", 0.4945, 0.0938, 0.8483], ["O", 0.8895, 0.6692, 0.7104], ["O", 0.9239, 0.9491, 0.8969], ["O", 0.3849, 0.766, 0.697], ["Zr", 0.8387, 0.9476, 0.8569], ["Zr", 0.5448, 0.3785, 0.8061], ["O", 0.173, 0.85, 0.6466], ["O", 0.01, 0.5174, 0.9635], ["O", 0.1558, 0.2537, 0.8556], ["Zr", 0.2209, 0.7256, 0.9295], ["O", 0.0528, 0.761, 0.9046], ["La", 0.3201, 0.1695, 0.87], ["O", 0.1676, 0.3381, 0.9622], ["O", 0.6657, 0.6108, 0.9017], ["O", 0.9264, 0.9251, 0.704], ["O", 0.1813, 0.3449, 0.6498], ["O", 0.3451, 0.4422, 0.8959], ["Zr", 0.3368, 0.3206, 0.6754], ["Zr", 0.872, 0.8005, 0.7975], ["O", 0.1927, 0.9277, 0.847], ["O", 0.8427, 0.6604, 0.6496], ["Zr", 0.7712, 0.0466, 0.7949], ["Zr", 0.4992, 0.9158, 0.8658], ["O", 0.8429, 0.1824, 0.9613], ["Zr", 0.1475, 0.4361, 0.869], ["O", 0.7474, 0.0739, 0.8405], ["O", 0.912, 0.1632, 0.7117], ["O", 0.6701, 0.8391, 0.6481], ["O", 0.3495, 0.5075, 0.6967], ["O", 0.5029, 0.483, 0.9624], ["O", 0.2507, 0.0726, 0.7594], ["La", 0.3478, 0.9871, 0.8023], ["O", 0.8613, 0.7743, 0.8452], ["Zr", 0.9138, 0.3247, 0.7362], ["O", 0.3457, 0.5722, 0.8475], ["Zr", 0.4541, 0.6719, 0.8055], ["O", 0.3336, 0.1671, 0.9635], ["O", 0.1568, 0.8362, 0.9623], ["O", 0.4947, 0.307, 0.9155], ["O", 0.4834, 0.9914, 0.6484], ["O", 0.3423, 0.66, 0.647], ["O", 0.3041, 0.9939, 0.9157], ["Zr", 0.7172, 0.471, 0.6847], ["O", 0.0014, 0.7018, 0.8085], ["O", 0.3299, 0.2301, 0.8146], ["O", 0.6403, 0.6184, 0.6999], ["O", 0.7901, 0.3731, 0.712], ["O", 0.4603, 0.6731, 0.7555], ["Zr", 0.4941, 0.1294, 0.9346], ["O", 0.9788, 0.982, 0.6493], ["Zr", 0.093, 0.95, 0.9286], ["Zr", 0.5225, 0.6928, 0.6786], ["O", 0.847, 0.9486, 0.7612], ["O", 0.5525, 0.5654, 0.82], ["O", 0.4672, 0.0382, 0.7177], ["O", 0.8029, 0.4149, 0.9131], ["O", 0.5056, 0.9985, 0.9646], ["Zr", 0.7681, 0.757, 0.7327], ["O", 0.2465, 0.2435, 0.7163], ["O", 0.7494, 0.4032, 0.8175], ["O", 0.9851, 0.9855, 0.9622], ["O", 0.6788, 0.3519, 0.6483], ["O", 0.4984, 0.5034, 0.6487], ["Zr", 0.4813, 0.8643, 0.7391], ["O", 0.6108, 0.0793, 0.903], ["O", 0.651, 0.317, 0.9638], ["O", 0.1864, 0.9697, 0.7011], ["O", 0.5774, 0.973, 0.7756], ["La", 0.7468, 0.9632, 0.929], ["Zr", 0.3406, 0.9273, 0.6819], ["Zr", 0.1507, 0.2615, 0.8106], ["O", 0.694, 0.8335, 0.8108], ["Zr", 0.3205, 0.3355, 0.9356], ["O", 0.0204, 0.5494, 0.8541], ["Zr", 0.1787, 0.5516, 0.6796], ["Zr", 0.4358, 0.2097, 0.7391], ["O", 0.5117, 0.3296, 0.6985], ["Zr", 0.0758, 0.0612, 0.7389], ["Zr", 0.6882, 0.5006, 0.9343]]}, "definitions": "The barrier for holes is the channel's valence edge less the insulator's, and that for electrons is the insulator's conduction edge less the channel's. By our own rule, the glass's valence edge passes over one filled level for every 20 anions, which in oxides usually puts it 0.2 to 0.7 eV under the highest, and with nitrogen can put it further. Its conduction edge passes over up to as many empty levels that are spread over fewer than ten atoms.", "run_times": ["r²SCAN and HSE06 on the channel's crystal (8 atoms): 8 s on 16 vCPUs (Intel Xeon).", "melt, quench and vibrations of the glass with PET-MAD, 6 runs (103 atoms): 1,222 to 3,414 s each on 4 vCPUs (AMD EPYC, Intel Xeon).", "r²SCAN relaxation of the glass in the DFT code, 6 runs (103 atoms): 112 to 885 s each on 16 vCPUs (AMD EPYC, Intel Xeon).", "levels of the glass in the DFT code, once with HSE06 and twice with dielectric-dependent PBE0, 6 runs (103 atoms): 249 to 346 s each on 16 vCPUs (AMD EPYC, Intel Xeon).", "melt and quench of the insulator on the channel with PET-MAD, 10 runs (283 atoms): 1,343 to 1,985 s each on 16 vCPUs (AMD EPYC).", "r²SCAN relaxation of the stack in the DFT code, 10 runs (379 atoms): 257 to 617 s each on 16 vCPUs (Intel Xeon)."]}